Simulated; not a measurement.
{"formula": "HfMnB4", "space_group": "Pbam", "property": "magnetic moments under pressure", "method": {"name": "r²SCAN, from cells of slightly less and more volume with the shape and atoms relaxed, at 0 K", "program": "dft", "known_error": "In our tests of r²SCAN on three strongly magnetic metals, the net moment's fall with pressure was within 12% of the measured one in two of them, but three times too small in YFe₂, and in 29 crystals whose d ln m/d ln V was 1 or more, another meta-GGA found no magnetic order in half, and typically differed by a factor of two in the rest."}, "notes": ["The values leave out spin–orbit coupling.", "The remaining notes are on the crystal's structure and ground state.", "r²SCAN can give a metal moments that are too large, or that the real one lacks, and can choose the wrong order."], "caution": "The crystal's structure or ground state is in some doubt; see the notes after the results.", "values": {"log_moment_slope_with_log_volume": 3.77, "hydrostatic_bulk_modulus_GPa": 239}, "structure": {"cell": {"a": 5.769, "b": 11.157, "c": 3.264}, "sites": [["Hf", "4g", 0.129, 0.1491, 0], ["Mn", "4g", 0.1319, 0.4122, 0], ["B", "4h", 0.0231, 0.6939, 0.5], ["B", "4h", 0.1151, 0.548, 0.5], ["B", "4h", 0.1339, 0.9677, 0.5], ["B", "4h", 0.2095, 0.8134, 0.5]], "relaxed_in": "r²SCAN", "starting_structure": "a calculated one from the Open Quantum Materials Database"}, "ground_state": {"method": "r²SCAN", "program": "dft", "energy_above_hull_meV_per_atom": 35, "magnetic_order": "antiferromagnetic"}, "notes_on_the_results": {"notes": ["With 2% less and more volume (steps of 0.02 in ln V), and the shape and atoms relaxed, in the same magnetic order, the pressure changes by +5.01 and −4.55 GPa, which is a bulk modulus of 239 GPa. Each 1% of volume changes a by 0.31%, b by 0.31% and c by 0.39%.", "The integral of the spin density's size, which is 0.35 μB per atom, changes by −7.40% when squeezed and by +7.68% when stretched, so d ln m/d ln V is 3.77.", "The remaining notes are on the crystal's structure and ground state.", "Against the structure on which the magnetic orders were first compared, the lowest one's relaxation strains the crystal by up to 1.2%."]}, "run_times": {"this_property": ["r²SCAN relaxation in a fixed cell, 6 runs (48 atoms, 216 k-points, spin-polarised): from 98 s to 3.2 min (both of those: 4 steps) on 16 vCPUs (Intel Xeon), summing to 14 min."]}}